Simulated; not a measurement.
{"formula": "ScTiSb", "space_group": "I4/mmm", "property": "Mössbauer parameters", "of": {"nucleus": "121Sb"}, "method": {"name": "r²SCAN", "program": "dft", "known_error": "In our tests its isomer shifts missed 16 measured ones by 0.5 mm/s on average, and its quadrupole couplings missed 83 measured ones of various elements, three of them Sb's, by 10% in the median."}, "notes": ["The parameters are for atoms at rest. Velocities are for the γ ray of 37.13 keV. The coupling is eQVzz, for the ground level's tabulated quadrupole moment Q of −543 mb (Stone, IAEA, INDC(NDS)-0833, 2021).", "The hyperfine field rests on the calculated magnetic order, leaves out its orbital and dipolar parts, and isn't given as a value. At Sb in Pd₂MnSb it was 15% too large (Phys. Rev. C 13, OSTI 7362589).", "The isomer shift is against InSb, from the density at the nucleus by a straight line that is fitted to the measured shifts of 16 sites. In our tests that line put InSb itself at +0.47 mm/s, and not at zero. How well it ranks similar crystals hasn't been tested.", "Spin–orbit coupling is left out, which can move the gradients at and beside Sb. In our tests it moved some heavy elements' by next to nothing, and Bi's in Bi₂Se₃ by over half.", "The gradients are those of the magnetic state, whose order, uneven filling of the orbitals or slight distortion can give a site a gradient or an asymmetry that the structure's symmetry forbids.", "Where the asymmetry is near 1, the signs and Vzz's axis say little.", "The remaining notes are on the crystal's structure and ground state.", "r²SCAN can give a metal moments that are too large, or that the real one lacks, and can choose the wrong order."], "caution": "The crystal's structure or ground state is in some doubt; see the notes after the results.", "values": {"sites": {"Sb": {"isomer_shift_mm_per_s": 2.17, "quadrupole_coupling_mm_per_s": -0.51, "Vzz_1e21_V_per_m2": 1.16, "asymmetry": 0.89, "Vzz_axis": "along c (towards a neighbouring Sc)", "contact_hyperfine_field_T": null}}}, "structure": {"cell": {"a": 4.086, "c": 15.28}, "sites": [["Sc", "4e", 0, 0, 0.1715], ["Ti", "4c", 0, 0.5, 0], ["Sb", "4e", 0, 0, 0.365]], "relaxed_in": "r²SCAN", "starting_structure": "a calculated one from the Open Quantum Materials Database"}, "ground_state": {"method": "r²SCAN", "program": "dft", "energy_above_hull_meV_per_atom": 10, "magnetic_order": "antiferromagnetic"}, "notes_on_the_results": {"notes": ["At Sb the calculation gives a contact hyperfine field of zero.", "By Löwdin's projections, Sb's valence shell holds 1.54 s and 4.06 p electrons, of which the p orbital along the axis of Vzz holds 1.36 electrons, and the two across it 1.35 each on average. These counts move charge from anions to cations, so they compare only between sites with like neighbours, and to about 0.03 electron. In our tests an imbalance of under 0.2 electron followed the gradient poorly. In a few test crystals an s electron was worth about −19 mm/s of shift, and a p electron +1.", "The remaining notes are on the crystal's structure and ground state.", "The crystal lies 10 meV per atom above another structure of this formula, one from Alexandria in space group P4/nmm.", "In its magnetic order, a distortion strains the crystal by up to 0.3%, which is averaged out in the structure that is given."]}, "run_times": {"this_property": ["r²SCAN single point with electric field gradients, 2 runs (12 atoms, spin-polarised): 44 s (420 k-points) and 2.2 min (864 k-points) on 16 vCPUs.", "r²SCAN single point (12 atoms, 400 k-points, spin-polarised): 63 s on 16 vCPUs (Intel Xeon).", "Together these used 64 vCPU-minutes."]}}